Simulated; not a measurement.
{"formula": "TaNiRhIr", "space_group": "Pmmm", "property": "plasma frequency and Fermi velocity", "method": {"name": "r²SCAN", "program": "The DFT code and BoltzTraP2 26.3.1", "known_error": "In our tests on 28 metals, its plasma frequencies missed the measured ones by 13% in the median and were mostly too high, most of all in the magnets Fe and FeSn, at 1.7 and 2.6 times the measured."}, "notes": ["BoltzTraP2 interpolated the bands from 559 irreducible k-points. The sums over the Fermi surface are at 300 K, without spin–orbit coupling. The plasma frequency is Drude's, unscreened. All electrons are taken to have one mean free path λ, which isn't calculated. Correlations that make electrons heavier are left out.", "These are the figures of the magnetic order that is given, and can change much with that order.", "The remaining notes are on the crystal's structure and ground state.", "r²SCAN can give a metal moments that are too large, or that the real one lacks, and can choose the wrong order."], "values": {"plasma_frequency_eV": 4.08, "rms_fermi_velocity_1e5_m_per_s": 4.98, "resistivity_times_mean_free_path_1e-16_ohm_m2": 16.1, "lowest_plasma_frequency_eV": 3.5, "highest_plasma_frequency_eV": 4.46, "resistivity_times_mean_free_path_along_best_axis_1e-16_ohm_m2": 13.9, "resistivity_times_mean_free_path_along_worst_axis_1e-16_ohm_m2": 21.7, "spin_polarisation_of_current_percent": -30}, "structure": {"cell": {"a": 3.692, "b": 3.882, "c": 3.876}, "sites": [["Ta", "1a", 0, 0, 0], ["Ni", "1g", 0, 0.5, 0.5], ["Rh", "1f", 0.5, 0.5, 0], ["Ir", "1d", 0.5, 0, 0.5]], "relaxed_in": "r²SCAN", "starting_structure": "a calculated one from the Alexandria database"}, "ground_state": {"method": "r²SCAN", "program": "dft", "energy_above_hull_meV_per_atom": 17, "magnetic_order": "ferromagnetic"}, "notes_on_the_results": {"notes": ["The plasma frequency is 4.46 eV along b, 4.21 along c and 3.50 along a, with a root mean square of 4.08.", "The resistivity times λ is 13.9 × 10⁻¹⁶ Ω m² along b, 14.8 along c and 21.7 along a, with a harmonic mean of 16.1.", "The mean plasma frequency is 2.42 eV for the majority spin and 3.28 eV for the minority spin, which add in squares. In these sums the two spins have 0.10 and 0.25 states per eV and atom, with root-mean-square velocities of 5.51 and 4.75 × 10⁵ m/s. With one relaxation time, the current's spin polarisation is 30%, in favour of the minority spin."]}, "run_times": {"this_property": ["r²SCAN single point with band energies, 3 runs (4 atoms, 4,050 k-points, spin-polarised): from 14 s (bands at 225 k-points) to 21 s (bands at 559 k-points) on 16 vCPUs (AMD EPYC), summing to 53 s.", "BoltzTraP2, band interpolation and Boltzmann transport, 2 runs (4 atoms, 13 bands): 18 s (225 irreducible k-points) and 23 s (559 irreducible k-points) on 4 vCPUs (AMD EPYC).", "Together these used 17 vCPU-minutes."]}}